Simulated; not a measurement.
{"formula": "Zr4Au3In", "space_group": "P4/mmm", "property": "plasma frequency and Fermi velocity", "method": {"name": "r²SCAN", "program": "The DFT code and BoltzTraP2 26.3.1", "known_error": "In our tests on 28 metals, its plasma frequencies missed the measured ones by 13% in the median and were mostly too high, most of all in the magnets Fe and FeSn, at 1.7 and 2.6 times the measured."}, "notes": ["BoltzTraP2 interpolated the bands from 315 irreducible k-points. The sums over the Fermi surface are at 300 K, without spin–orbit coupling. The plasma frequency is Drude's, unscreened. All electrons are taken to have one mean free path λ, which isn't calculated. Correlations that make electrons heavier are left out.", "These are the figures of the magnetic order that is given, and can change much with that order."], "caution": "The crystal's structure or ground state is in some doubt; see the notes after the results.", "values": {"plasma_frequency_eV": 4.75, "rms_fermi_velocity_1e5_m_per_s": 4.81, "resistivity_times_mean_free_path_1e-16_ohm_m2": 11.3, "lowest_plasma_frequency_eV": 4.08, "highest_plasma_frequency_eV": 5.05, "resistivity_times_mean_free_path_along_best_axis_1e-16_ohm_m2": 10.1, "resistivity_times_mean_free_path_along_worst_axis_1e-16_ohm_m2": 14.9}, "structure": {"cell": {"a": 4.411, "c": 8.311}, "sites": [["Zr", "4i", 0, 0.5, 0.2426], ["Au", "1a", 0, 0, 0], ["Au", "1b", 0, 0, 0.5], ["Au", "1c", 0.5, 0.5, 0], ["In", "1d", 0.5, 0.5, 0.5]], "relaxed_in": "r²SCAN", "starting_structure": "a calculated one from the Alexandria database"}, "ground_state": {"method": "r²SCAN", "program": "dft", "energy_above_hull_meV_per_atom": 59, "magnetic_order": "antiferromagnetic"}, "notes_on_the_results": {"notes": ["The plasma frequency is 5.05 eV in the ab plane and 4.08 along c, with a root mean square of 4.75. On their own k-mesh, these sums have 0.75 states per eV and atom at the Fermi level.", "The resistivity times λ is 10.1 × 10⁻¹⁶ Ω m² in the ab plane and 14.9 along c, with a harmonic mean of 11.3.", "The remaining notes are on the crystal's structure and ground state.", "DFT often gives a metal weak moments that the real one lacks, so this one's may not be real."]}, "run_times": {"this_property": ["r²SCAN single point with band energies, 5 runs (8 atoms, 512 k-points, spin-polarised): from 17 s (bands at 135 k-points) to 59 s (bands at 320 k-points) on 16 vCPUs, summing to 3.0 min.", "BoltzTraP2, band interpolation and Boltzmann transport, 3 runs (8 atoms, 20 bands): from 9 s (60 irreducible k-points) to 15 s (135 irreducible k-points) on 4 vCPUs (AMD EPYC), summing to 37 s.", "Together these used 50 vCPU-minutes."]}}